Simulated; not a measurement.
{"formula": "Cs2Cd3ScF12", "space_group": "R-3m", "property": "plasma frequency and Fermi velocity", "method": {"name": "r²SCAN", "program": "The DFT code and BoltzTraP2 26.3.1", "known_error": "In our tests on 28 metals, its plasma frequencies missed the measured ones by 13% in the median and were mostly too high, most of all in the magnets Fe and FeSn, at 1.7 and 2.6 times the measured."}, "notes": ["BoltzTraP2 interpolated the bands from 1313 irreducible k-points. The sums over the Fermi surface are at 300 K, without spin–orbit coupling. The plasma frequency is Drude's, unscreened. All electrons are taken to have one mean free path λ, which isn't calculated. Correlations that make electrons heavier are left out.", "These are the figures of the magnetic order that is given, and can change much with that order.", "The remaining notes are on the crystal's structure and ground state.", "r²SCAN can give a metal moments that are too large, or that the real one lacks, and can choose the wrong order."], "caution": "Some of these results are doubtful; see the notes after them.", "structure": {"cell": {"a": 7.815, "c": 19.488}, "sites": [["Cs", "6c", 0, 0, 0.3557], ["Cd", "9d", 0.5, 0, 0.5], ["Sc", "3a", 0, 0, 0], ["F", "18h", 0.1238, 0.8762, 0.9431], ["F", "18h", 0.1306, 0.8694, 0.1997]], "relaxed_in": "r²SCAN", "starting_structure": "a calculated one from the Alexandria database"}, "values": {"plasma_frequency_eV": 0.51, "rms_fermi_velocity_1e5_m_per_s": 1.35, "resistivity_times_mean_free_path_1e-16_ohm_m2": 272, "lowest_plasma_frequency_eV": 0.06, "highest_plasma_frequency_eV": 0.62, "resistivity_times_mean_free_path_along_best_axis_1e-16_ohm_m2": 182, "resistivity_times_mean_free_path_along_worst_axis_1e-16_ohm_m2": null, "spin_polarisation_of_current_percent": -41}, "ground_state": {"method": "r²SCAN", "program": "dft", "energy_above_hull_meV_per_atom": 41, "magnetic_order": "ferromagnetic", "kind_of_order_is_decided_in_this_method": false}, "notes_on_the_results": {"notes": ["The plasma frequency is 0.62 eV in the ab plane and 0.06 along c, with a root mean square of 0.51.", "The resistivity times λ is 182 × 10⁻¹⁶ Ω m² in the ab plane and 19000 along c, with a harmonic mean of 272. A product of over 999 isn't given as a value, since it is only rough, and the k-mesh's noise can make it far too low.", "The mean plasma frequency is 0.28 eV for the majority spin and 0.43 eV for the minority spin, which add in squares. In these sums the two spins have 0.05 and 0.05 states per eV and atom, with root-mean-square velocities of 1.05 and 1.58 × 10⁵ m/s. With one relaxation time, the current's spin polarisation is 41%, in favour of the minority spin.", "A plasma frequency under 0.2 eV may be mostly the k-mesh's noise.", "In this method it has few carriers, whose number rests on a slight overlap of the bands, so these figures are only rough.", "The remaining notes are on the crystal's structure and ground state.", "The magnetic order is undecided, since a rougher run with opposed spins, which are slight within the atomic spheres, ended near or below parallel spins and wasn't followed up.", "The crystal's carriers and moments are those of holes in its anions' p bands. A functional without exact exchange spreads such holes too far, and so can a hybrid on the same symmetric structure. A real crystal would probably trap them, on single anions or in bonds between two, and not be a magnetic metal."]}, "run_times": {"this_property": ["r²SCAN single point with band energies, 11 runs (18 atoms, 320 k-points, spin-polarised): from 26 s (bands at 32 k-points) to 1.8 min (bands at 320 k-points) on 16 vCPUs, summing to 15 min.", "BoltzTraP2, band interpolation and Boltzmann transport, 5 runs (18 atoms, 8 bands): from 3 s (32 irreducible k-points) to 17 s (1,313 irreducible k-points) on 4 vCPUs (AMD EPYC), summing to 34 s.", "Together these used 3.9 vCPU-hours."]}}